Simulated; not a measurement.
{"formula": "Ag5AuF4", "space_group": "Cm", "property": "infrared spectrum", "method": {"name": "r²SCAN, from the harmonic vibrations at Γ and the Born charges", "program": "dft", "known_error": "In our tests of r²SCAN on 200 measured infrared and Raman lines of 41 crystals, half of the frequencies were within 1.6% and nine in ten within 7%, soft ones worst, but no intensity was compared with a measurement."}, "notes": ["By symmetry, the optical modes are 14A′ + 13A″, seen in both Raman and infrared spectra.", "Only a few kinds of bond are examined in naming a mode's motion, so it may also stretch others.", "The lines are at their harmonic, transverse frequencies. Stability away from Γ wasn't calculated. Intensities are areas, averaged over directions and for a mole of the formula as it's written. A relative one has the largest as 100. Brackets give the direction of the field that is absorbed. Only the main shares of the kinetic energy are given.", "The values leave out spin–orbit coupling.", "The remaining notes are on the crystal's structure and ground state.", "r²SCAN puts Cu's and Ag's filled d levels too high, so such a compound's gap is typically 1 to 2 eV too narrow, and can close."], "caution": "Some of these results are doubtful; see the notes after them.", "structure": {"cell": {"a": 6.188, "b": 10.458, "c": 5.45, "beta": 113.61}, "sites": [["Ag", "2a", 0, 0, 0], ["Ag", "4b", 0.0274, 0.1349, 0.4536], ["Ag", "4b", 0.1131, 0.3658, 0.9967], ["Au", "2a", 0.6495, 0, 0.4417], ["F", "4b", 0.2151, 0.1606, 0.9241], ["F", "4b", 0.4183, 0.1554, 0.5295]], "relaxed_in": "r²SCAN", "starting_structure": "a calculated one from the Alexandria database"}, "values": {"infrared_active_lines": 27, "strongest_line_cm-1": 199, "its_intensity_km_per_mol": 332, "total_intensity_km_per_mol": 2069, "highest_polar_longitudinal_frequency_cm-1": 344, "lines": [{"frequency_cm-1": 20, "symmetry": "A″ (∥ b)", "relative_intensity": 0, "raman_active": true, "kinetic_energy": "Ag 90%"}, {"frequency_cm-1": 49, "symmetry": "A′ (⊥ b)", "relative_intensity": 0, "raman_active": true, "kinetic_energy": "Ag 76%, Au 20%"}, {"frequency_cm-1": 70, "symmetry": "A′ (⊥ b)", "relative_intensity": 1, "raman_active": true, "kinetic_energy": "Ag 63%, Au 31%"}, {"frequency_cm-1": 75, "symmetry": "A″ (∥ b)", "relative_intensity": 0, "raman_active": true, "kinetic_energy": "Ag 68%, Au 27%"}, {"frequency_cm-1": 82, "symmetry": "A′ (⊥ b)", "relative_intensity": 0, "raman_active": true, "kinetic_energy": "Ag 62%, Au 33%"}, {"frequency_cm-1": 87, "symmetry": "A″ (∥ b)", "relative_intensity": 2, "raman_active": true, "kinetic_energy": "Ag 91%"}, {"frequency_cm-1": 99, "symmetry": "A″ (∥ b)", "relative_intensity": 2, "raman_active": true, "kinetic_energy": "Ag 67%, Au 22%"}, {"frequency_cm-1": 108, "symmetry": "A′ (⊥ b)", "relative_intensity": 0, "raman_active": true, "kinetic_energy": "Ag 88%"}, {"frequency_cm-1": 114, "symmetry": "A″ (∥ b)", "relative_intensity": 0, "raman_active": true, "kinetic_energy": "Ag 86%"}, {"frequency_cm-1": 116, "symmetry": "A′ (⊥ b)", "relative_intensity": 3, "raman_active": true, "kinetic_energy": "Ag 82%"}, {"frequency_cm-1": 124, "symmetry": "A′ (⊥ b)", "relative_intensity": 7, "raman_active": true, "kinetic_energy": "Ag 64%, F 19%, Au 18%"}, {"frequency_cm-1": 126, "symmetry": "A″ (∥ b)", "relative_intensity": 0, "raman_active": true, "kinetic_energy": "Ag 85%"}, {"frequency_cm-1": 156, "symmetry": "A″ (∥ b)", "relative_intensity": 1, "raman_active": true, "kinetic_energy": "Ag 83%"}, {"frequency_cm-1": 156, "symmetry": "A′ (⊥ b)", "relative_intensity": 6, "raman_active": true, "kinetic_energy": "Ag 72%, Au 16%"}, {"frequency_cm-1": 182, "symmetry": "A″ (∥ b)", "relative_intensity": 64, "raman_active": true, "kinetic_energy": "F 92%", "motion": "stretches Ag–F"}, {"frequency_cm-1": 185, "symmetry": "A″ (∥ b)", "relative_intensity": 52, "raman_active": true, "kinetic_energy": "F 83%", "motion": "stretches Ag–F"}, {"frequency_cm-1": 191, "symmetry": "A′ (⊥ b)", "relative_intensity": 12, "raman_active": true, "kinetic_energy": "Ag 66%, F 29%"}, {"frequency_cm-1": 199, "symmetry": "A′ (⊥ b)", "relative_intensity": 100, "raman_active": true, "kinetic_energy": "F 63%, Ag 29%", "motion": "stretches Ag–F"}, {"frequency_cm-1": 220, "symmetry": "A″ (∥ b)", "relative_intensity": 6, "raman_active": true, "kinetic_energy": "F 92%", "motion": "stretches Ag–F"}, {"frequency_cm-1": 222, "symmetry": "A′ (⊥ b)", "relative_intensity": 78, "raman_active": true, "kinetic_energy": "F 74%, Ag 24%", "motion": "stretches Ag–F"}, {"frequency_cm-1": 239, "symmetry": "A′ (⊥ b)", "relative_intensity": 21, "raman_active": true, "kinetic_energy": "F 82%, Ag 16%", "motion": "stretches Ag–F"}, {"frequency_cm-1": 249, "symmetry": "A′ (⊥ b)", "relative_intensity": 42, "raman_active": true, "kinetic_energy": "F 91%", "motion": "stretches Ag–F"}, {"frequency_cm-1": 255, "symmetry": "A″ (∥ b)", "relative_intensity": 56, "raman_active": true, "kinetic_energy": "F 88%", "motion": "stretches Ag–F"}, {"frequency_cm-1": 273, "symmetry": "A″ (∥ b)", "relative_intensity": 6, "raman_active": true, "kinetic_energy": "F 88%", "motion": "stretches Ag–F"}, {"frequency_cm-1": 277, "symmetry": "A′ (⊥ b)", "relative_intensity": 96, "raman_active": true, "kinetic_energy": "F 91%", "motion": "stretches Ag–F"}, {"frequency_cm-1": 285, "symmetry": "A″ (∥ b)", "relative_intensity": 23, "raman_active": true, "kinetic_energy": "F 87%", "motion": "stretches Ag–F"}, {"frequency_cm-1": 294, "symmetry": "A′ (⊥ b)", "relative_intensity": 40, "raman_active": true, "kinetic_energy": "F 90%", "motion": "stretches Ag–F"}]}, "ground_state": {"method": "r²SCAN", "program": "dft", "energy_above_hull_meV_per_atom": 36, "magnetic_order": "none"}, "notes_on_the_results": {"notes": ["The second strongest line, at 277 cm⁻¹, is 96% as strong as the strongest, so a small error could make them change places.", "The Born charges, as means over directions and each element's atoms, are 1.18 for Ag, 0.89 for Au and −1.70 for F. A line's dipole needn't follow from the mean Born charges, since their principal values run from 0.81 to 1.63 for Ag, from 0.19 to 1.60 for Au and from −2.30 to −1.37 for F."]}, "run_times": {"this_property": ["r²SCAN DFPT Γ-point phonons, permittivity and Born charges with their ground state (10 atoms, 150 k-points, further k-points of its own for the field's response): 3.3 min on 16 vCPUs (Intel Xeon)."]}}